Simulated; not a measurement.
{"material": "amorphous Ti₀.₉Ta₀.₁O₂.₀₅ on 4H-SiC", "family": "amorphous insulators on GaN and silicon carbide", "design": {"channel": "4H-SiC", "host": "Ti", "guest": "Ta", "share": 0.1, "nitrogen": 0}, "what": "one cell of amorphous Ti₀.₉Ta₀.₁O₂.₀₅", "formula": "Ta4Ti31O72", "method": "Quenched from the melt with the learned potential PET-MAD, which also gave the vibrations, and relaxed with its cell in r²SCAN (our DFT code). The gap with vibrations is from one snapshot, so its difference from the gap at rest is noisy. A gap is at Γ. It passes over one filled level for every 20 anions, and up to as many empty ones that are spread over fewer than ten atoms. The number of empty levels that are passed over is 2 in r²SCAN, 2 in HSE06, and in dielectric-dependent PBE0 2 at rest and 3 in the snapshot. So those four gaps may not all end on the same level. With 2 empty levels passed over in each, and the same filled ones, the gaps would be 3.67, 4.87, 5.54 and 5.33 eV. Our DFT code is version 0.2.0, and VASP is version 6.6.1, in our patched build r10. PET-MAD gives forces in two ways, as the gradient of its energy and by a quicker direct prediction, which needn't agree with it. This cell was quenched with the gradient, and the glasses in the method's own check against measurements with the direct forces. The optical permittivity is from r²SCAN in VASP.", "check_against_measurements": {"summary": "Barriers for holes were compared with 18 photoemission values from three groups, mostly of simple oxides on GaN. A change of insulator within one group's values was 0.63 eV off, against 1.03 eV for predicting no change, but among the metal oxides alone it was hardly better than predicting no change. Barriers for electrons failed the same check (1.6 eV off, no better than no change), and oxynitrides, the interface's own dipole and the other properties are unchecked.", "properties": {"barrier for holes": {"bar": "missed, with an error in a change of 0.63 eV, where 0.5 was allowed and predicting no change gives 1.03", "least_change_taken_as_resolved": "0.65 eV"}}, "failed": {"barrier for electrons": "an error in a change of 1.63 eV, against a bar of 0.50 and 1.60 for predicting no change"}}, "known_limit": "Against 12 measured cases on GaN and SiC, ten of this method's conduction edges were within about 0.8 eV, as often high as low. MgO's was about 3 eV too low, and that of an oxide of Al and Ti 1.5 eV too high. So a change in the barrier for electrons between insulators was no better than predicting none.", "caveats": ["By our own rule, a cell is partly crystallised if its cations' strongest Bragg peak is over half a perfect crystal's. Glassy ones have 0.15 to 0.4 of it, and some lie between.", "The hybrid's gaps of these glasses can miss those of real films by about 2 eV either way. Silica's is 9.9 eV against a measured 8.9 (Afanas'ev and Stesmans, 2000), and MgO's barriers on GaN are 2.3 eV for holes and 0.1 for electrons, against a measured 1.2 and 2.8 (Supardan and colleagues, 2019)."], "quench_ps": 14.4, "partly_crystallised": false, "density_g_cm3": 3.523, "optical_permittivity_zz": 4.166, "gap_ev": {"r2scan": 3.671, "hse06": 4.87, "dielectric_dependent_pbe0": 5.541, "dielectric_dependent_pbe0_with_vibrations": 5.346}, "cations": {"Ta": {"anions_around": 5.75, "median_bond_angstrom": 1.985}, "Ti": {"anions_around": 4.774, "median_bond_angstrom": 1.854}}, "largest_force_left_ev_angstrom": 0.028, "structure_from_learned_potential": {"lattice_angstrom": [[11.643, 0.0, 0.0], [0.0, 11.643, 0.0], [0.0, 0.0, 11.643]], "sites_fractional": [["O", 0.2781, 0.4208, 0.0919], ["O", 0.7255, 0.5431, 0.1146], ["O", 0.4333, 0.9779, 0.2709], ["O", 0.9523, 0.1699, 0.7687], ["O", 0.8766, 0.7116, 0.5931], ["O", 0.6066, 0.5026, 0.8902], ["Ti", 0.9421, 0.9522, 0.0758], ["Ti", 0.8575, 0.5682, 0.6779], ["Ti", 0.7089, 0.8109, 0.8071], ["Ti", 0.1223, 0.1266, 0.2082], ["Ti", 0.3409, 0.3809, 0.6067], ["Ti", 0.0186, 0.6818, 0.0544], ["Ti", 0.1854, 0.171, 0.4561], ["O", 0.8603, 0.6801, 0.0438], ["O", 0.0007, 0.0239, 0.202], ["O", 0.281, 0.1705, 0.9076], ["Ti", 0.4399, 0.2243, 0.8233], ["O", 0.7551, 0.2305, 0.8689], ["O", 0.8144, 0.1078, 0.3065], ["Ti", 0.3124, 0.4509, 0.2384], ["O", 0.9976, 0.5302, 0.7167], ["O", 0.161, 0.2184, 0.0848], ["Ti", 0.5056, 0.7873, 0.577], ["Ta", 0.8319, 0.4044, 0.1004], ["O", 0.5838, 0.7943, 0.7144], ["O", 0.2564, 0.0656, 0.5606], ["O", 0.3949, 0.6801, 0.5541], ["O", 0.0608, 0.9116, 0.6262], ["O", 0.785, 0.5389, 0.5156], ["O", 0.7696, 0.4349, 0.7104], ["Ti", 0.5113, 0.2899, 0.4027], ["Ti", 0.9105, 0.8834, 0.6053], ["O", 0.7967, 0.6643, 0.3091], ["Ti", 0.2344, 0.3143, 0.9841], ["O", 0.471, 0.1413, 0.4749], ["O", 0.5141, 0.1334, 0.9368], ["O", 0.1904, 0.7329, 0.6983], ["O", 0.6764, 0.9577, 0.8547], ["Ti", 0.5322, 0.0032, 0.8634], ["O", 0.4491, 0.6308, 0.9827], ["O", 0.6051, 0.7524, 0.1679], ["O", 0.0946, 0.6733, 0.1909], ["O", 0.221, 0.0748, 0.318], ["Ti", 0.1284, 0.5188, 0.8173], ["O", 0.8542, 0.0321, 0.5819], ["O", 0.6339, 0.734, 0.4972], ["O", 0.1646, 0.6518, 0.4569], ["O", 0.0286, 0.8354, 0.023], ["Ta", 0.428, 0.5071, 0.8652], ["O", 0.0662, 0.6034, 0.9317], ["O", 0.8284, 0.0355, 0.003], ["Ta", 0.4922, 0.7661, 0.049], ["O", 0.0832, 0.2454, 0.3083], ["O", 0.9726, 0.4441, 0.4278], ["Ti", 0.5388, 0.0251, 0.3657], ["O", 0.6552, 0.738, 0.9523], ["O", 0.6686, 0.3368, 0.3884], ["O", 0.2765, 0.5607, 0.8568], ["O", 0.8416, 0.8646, 0.7434], ["O", 0.3573, 0.8885, 0.6466], ["O", 0.8116, 0.4468, 0.9399], ["Ti", 0.726, 0.2324, 0.2695], ["O", 0.9715, 0.4707, 0.1547], ["O", 0.2292, 0.8241, 0.3179], ["O", 0.1342, 0.3775, 0.8827], ["O", 0.3633, 0.8093, 0.1331], ["O", 0.9228, 0.2751, 0.031], ["Ti", 0.9221, 0.1658, 0.6131], ["Ti", 0.4046, 0.0378, 0.5891], ["Ti", 0.2034, 0.8884, 0.6948], ["Ti", 0.8199, 0.3981, 0.447], ["O", 0.4193, 0.3472, 0.2916], ["O", 0.1688, 0.4706, 0.3002], ["Ti", 0.2459, 0.6385, 0.5861], ["Ti", 0.0272, 0.3983, 0.2939], ["O", 0.4369, 0.4936, 0.7113], ["Ti", 0.2015, 0.6681, 0.3046], ["O", 0.3403, 0.6017, 0.2621], ["Ti", 0.8156, 0.9511, 0.3166], ["O", 0.3406, 0.2644, 0.7014], ["O", 0.3918, 0.3571, 0.9175], ["O", 0.2091, 0.948, 0.8382], ["Ti", 0.1905, 0.0504, 0.9554], ["O", 0.2576, 0.3, 0.4874], ["O", 0.4676, 0.8871, 0.9452], ["Ti", 0.6959, 0.3703, 0.8236], ["O", 0.713, 0.2909, 0.1258], ["O", 0.7886, 0.6481, 0.804], ["O", 0.4717, 0.3805, 0.5183], ["O", 0.8401, 0.2842, 0.546], ["O", 0.5037, 0.9326, 0.5025], ["O", 0.8579, 0.8555, 0.4395], ["O", 0.0523, 0.1678, 0.5325], ["Ti", 0.2965, 0.9225, 0.2234], ["O", 0.5621, 0.3027, 0.774], ["O", 0.2231, 0.4929, 0.6406], ["O", 0.221, 0.0023, 0.1042], ["Ti", 0.7551, 0.706, 0.1698], ["Ti", 0.7791, 0.6984, 0.4636], ["Ta", 0.8904, 0.1625, 0.9216], ["O", 0.8348, 0.8652, 0.1786], ["O", 0.8518, 0.3485, 0.2814], ["O", 0.6661, 0.9377, 0.3329], ["O", 0.5841, 0.1623, 0.2935], ["O", 0.4648, 0.0747, 0.7328], ["O", 0.0345, 0.0634, 0.965], ["Ti", 0.7303, 0.5931, 0.9454]]}, "structure_after_r2scan": {"lattice_angstrom": [[11.55, -0.092, -0.408], [-0.092, 11.577, 0.157], [-0.408, 0.157, 11.861]], "sites_fractional": [["O", 0.275, 0.4551, 0.0957], ["O", 0.7464, 0.5395, 0.1123], ["O", 0.4291, 0.9735, 0.2704], ["O", 0.9438, 0.1681, 0.7731], ["O", 0.8699, 0.7161, 0.6042], ["O", 0.6124, 0.5122, 0.887], ["Ti", 0.9402, 0.9523, 0.0841], ["Ti", 0.8532, 0.5671, 0.6832], ["Ti", 0.7062, 0.8172, 0.801], ["Ti", 0.1345, 0.1301, 0.2207], ["Ti", 0.3509, 0.3873, 0.608], ["Ti", 0.0249, 0.6971, 0.0507], ["Ti", 0.18, 0.1641, 0.4649], ["O", 0.8656, 0.6932, 0.039], ["O", 0.0039, 0.0348, 0.1979], ["O", 0.2449, 0.1873, 0.9131], ["Ti", 0.4041, 0.2201, 0.8436], ["O", 0.7428, 0.2267, 0.8614], ["O", 0.8165, 0.1067, 0.3084], ["Ti", 0.3128, 0.4634, 0.2434], ["O", 0.9968, 0.5251, 0.7222], ["O", 0.1861, 0.2429, 0.1252], ["Ti", 0.5304, 0.779, 0.5527], ["Ta", 0.8355, 0.3914, 0.1038], ["O", 0.6091, 0.7624, 0.689], ["O", 0.2533, 0.0356, 0.5689], ["O", 0.3977, 0.6987, 0.5299], ["O", 0.0552, 0.9157, 0.6378], ["O", 0.7963, 0.5378, 0.5186], ["O", 0.7532, 0.4397, 0.714], ["Ti", 0.5154, 0.2921, 0.4101], ["Ti", 0.9044, 0.887, 0.6131], ["O", 0.8122, 0.6588, 0.3117], ["Ti", 0.2281, 0.3323, 0.007], ["O", 0.4722, 0.1381, 0.4689], ["O", 0.4473, 0.0858, 0.9218], ["O", 0.2166, 0.7526, 0.6798], ["O", 0.6352, 0.955, 0.8164], ["Ti", 0.4824, 0.9771, 0.8213], ["O", 0.446, 0.6021, 0.9731], ["O", 0.6166, 0.7365, 0.1521], ["O", 0.0782, 0.6608, 0.1916], ["O", 0.224, 0.0782, 0.3368], ["Ti", 0.1173, 0.5165, 0.8406], ["O", 0.8476, 0.0345, 0.5782], ["O", 0.6396, 0.7255, 0.4648], ["O", 0.1577, 0.6801, 0.4486], ["O", 0.0456, 0.852, 0.0381], ["Ta", 0.4377, 0.4792, 0.8569], ["O", 0.0834, 0.629, 0.9341], ["O", 0.8241, 0.0188, 0.9878], ["Ta", 0.4995, 0.742, 0.0237], ["O", 0.0808, 0.2373, 0.3271], ["O", 0.9806, 0.4464, 0.4292], ["Ti", 0.5364, 0.0248, 0.367], ["O", 0.6554, 0.7357, 0.9392], ["O", 0.6727, 0.3393, 0.3885], ["O", 0.2715, 0.5229, 0.8367], ["O", 0.8401, 0.8749, 0.7509], ["O", 0.3942, 0.912, 0.69], ["O", 0.8099, 0.4403, 0.9423], ["Ti", 0.7235, 0.2326, 0.275], ["O", 0.9828, 0.4464, 0.1571], ["O", 0.2233, 0.8255, 0.2803], ["O", 0.1014, 0.3846, 0.9215], ["O", 0.3796, 0.7976, 0.1092], ["O", 0.9106, 0.2605, 0.0342], ["Ti", 0.9238, 0.1652, 0.6186], ["Ti", 0.4126, 0.0434, 0.5884], ["Ti", 0.2127, 0.9086, 0.6865], ["Ti", 0.8279, 0.4012, 0.4469], ["O", 0.4218, 0.3595, 0.3009], ["O", 0.1743, 0.4706, 0.3098], ["Ti", 0.2543, 0.6524, 0.5709], ["Ti", 0.0331, 0.3912, 0.304], ["O", 0.4402, 0.5046, 0.7046], ["Ti", 0.1948, 0.6702, 0.3032], ["O", 0.3381, 0.6135, 0.274], ["Ti", 0.8111, 0.9498, 0.3184], ["O", 0.3169, 0.2974, 0.7267], ["O", 0.3836, 0.3461, 0.9497], ["O", 0.2122, 0.9581, 0.8302], ["Ti", 0.1844, 0.0494, 0.9506], ["O", 0.2729, 0.2777, 0.4986], ["O", 0.4561, 0.8464, 0.9092], ["Ti", 0.6895, 0.3737, 0.8303], ["O", 0.7078, 0.2851, 0.13], ["O", 0.8028, 0.6481, 0.8096], ["O", 0.4869, 0.3671, 0.5328], ["O", 0.8471, 0.2897, 0.551], ["O", 0.5104, 0.9331, 0.5081], ["O", 0.8613, 0.8554, 0.4433], ["O", 0.0581, 0.1667, 0.5538], ["Ti", 0.3114, 0.9042, 0.1895], ["O", 0.5309, 0.3259, 0.8213], ["O", 0.2403, 0.4978, 0.5842], ["O", 0.2304, 0.0155, 0.1027], ["Ti", 0.7668, 0.6983, 0.1694], ["Ti", 0.7902, 0.6966, 0.4592], ["Ta", 0.8811, 0.1557, 0.9184], ["O", 0.8382, 0.8663, 0.1853], ["O", 0.8522, 0.348, 0.2856], ["O", 0.6616, 0.9364, 0.3329], ["O", 0.5808, 0.1639, 0.2985], ["O", 0.4597, 0.1193, 0.7139], ["O", 0.0337, 0.0723, 0.9712], ["Ti", 0.7452, 0.596, 0.9418]]}, "run_times": ["r²SCAN and HSE06 on the channel's crystal in our DFT code (8 atoms): 8 s on 16 vCPUs (Intel Xeon).", "melt and quench of the insulator on the channel with PET-MAD, 10 runs (287 atoms): 739 to 6,506 s each on 16 vCPUs (AMD EPYC, Intel Xeon).", "r²SCAN relaxation of the stack in our DFT code, 10 runs (383 atoms): 251 to 611 s each on 16 vCPUs (Intel Xeon).", "melt, quench and vibrations of the glass with PET-MAD, on its energy's gradient, 6 runs (107 atoms): 3,656 to 4,447 s each on 4 vCPUs (AMD EPYC).", "r²SCAN relaxation of the glass in our DFT code, 6 runs (107 atoms): 217 to 1,549 s each on 16 vCPUs (AMD EPYC, Intel Xeon).", "levels of the glass in our DFT code, once with HSE06 and twice with dielectric-dependent PBE0, 6 runs (107 atoms): 373 to 1,463 s each on 16 vCPUs (AMD EPYC, Intel Xeon)."]}